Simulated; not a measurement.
{"formula": "NaErSi2O6", "space_group": "C2/c", "property": "band gap", "method": {"name": "HSE06, without phonons or spin–orbit coupling", "program": "our DFT code"}, "notes": ["Real 4f levels can lie within the gap, and absorb light below it.", "The remaining notes are on the crystal's structure and ground state.", "Er is calculated as trivalent, with its 4f electrons held in the core, so their moment and levels are left out. Its PAW file is pslibrary's, regenerated with an added f projector that was set by agreement with VASP."], "structure": {"cell": {"a": 10.097, "b": 9.471, "c": 5.404, "beta": 107.03}, "sites": [["Na", "4e", 0, 0.1901, 0.25], ["Er", "4e", 0, 0.6113, 0.25], ["Si", "8f", 0.2087, 0.0838, 0.742], ["O", "8f", 0.1232, 0.4213, 0.1597], ["O", "8f", 0.1401, 0.2362, 0.6787], ["O", "8f", 0.1524, 0.0085, 0.9698]], "relaxed_in": "r²SCAN", "starting_structure": "a calculated one from the Alexandria database"}, "values": {"band_gap_eV": 6.79, "gap_type": "direct", "valence_top_at": "Γ", "conduction_bottom_at": "Γ", "least_direct_gap_eV": 6.79}, "ground_state": {"method": "r²SCAN", "program": "our DFT code", "energy_above_hull_meV_per_atom": 0, "band_gap_eV": 5.72, "magnetic_order_without_4f_moments": "none"}, "notes_on_the_results": {"on_the_method": {"known_error": "In our tests on 19 crystals other than halides to which it gave over 6 eV, HSE06 missed the measured gap, mostly an edge of absorption, by 0.65 eV on average, and was usually too narrow."}}, "run_times": {"this_property": ["Our DFT code, HSE06 single point with band energies (20 atoms, 24 k-points, bands at 4 k-points): 62 s on 16 vCPUs (Intel Xeon)."]}}